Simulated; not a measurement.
{"formula": "AcCuOsO6", "space_group": "P1", "property": "magnetic ground state among collinear orders", "method": {"name": "r²SCAN", "program": "dft", "known_error": "On insulators without a U in our tests, it told rightly whether a magnet has a net moment or is an antiferromagnet in 124 of 135, missed measured ordered moments by 0.4 μB on average, and gave an order to 9 of 22 that really have none."}, "notes": ["The moments are spins alone, and a site's is that within a sphere whose radius is about 0.4 of its atom's shortest bond. That holds only a third to three quarters of a 4d or 5d ion's spin.", "A label such as Cu1 counts that element's sites, in the structure's order.", "The values with spin–orbit coupling rest on a further run, with no atom moved and the spins started along c. All the others leave it out.", "r²SCAN binds monovalent Cu in oxides too weakly against divalent Cu and the metal, by about 0.1 eV for each Cu atom in our test against measurement. So it makes Cu₂O unstable against CuO and Cu, though the real one is stable.", "The magnetic orders were compared without spin–orbit coupling, which is strong on Os, and can change which is lowest."], "caution": "Some of these results are doubtful; see the notes after them.", "values": {"magnetic_order": "antiferromagnetic", "kind_of_order_is_decided_in_this_method": true, "net_moment_μB_per_formula_unit": 0.0, "site_moments_μB": {"Cu1": [0.55, -0.55], "Cu2": [0.58, -0.58], "Os2": [0.32, -0.32], "Os1": [0.37, -0.37], "O5": [0.05, -0.05], "O6": [0.06, -0.06], "O1": [0.03, -0.03], "O2": [0.1, -0.1], "O10": [0.17, -0.17], "O9": [0.16, -0.16], "O4": [0.12, -0.12], "O3": [0.08, -0.08], "O7": [0.04, -0.04]}, "with_spin_orbit": {"sizes_of_spin_moments_μB": {"Cu": 0.56, "Os": 0.32, "O": {"from": 0.0, "to": 0.16}}}, "without_it_on_the_same_k_points": {"sizes_of_spin_moments_μB": {"Cu": 0.56, "Os": 0.35, "O": {"from": 0.0, "to": 0.17}}}, "list_of_orders": [{"order": "Cu opposed to Os (spins opposed in all of the Cu–Os pairs at 3.04 Å, all at 3.07 Å and none of the Cu–Cu pairs at 5.20 Å)", "energy_meV_per_magnetic_atom": -92}, {"order": "spins opposed in all of the Cu–Os pairs at 3.04 Å, all at 3.07 Å and all of the Cu–Cu pairs at 5.20 Å", "energy_meV_per_magnetic_atom": -90}, {"order": "the ground state's order (spins opposed in 1/4 of the Cu–Os pairs at 3.04 Å, all at 3.07 Å and none of the Cu–Cu pairs at 5.20 Å)", "energy_meV_per_magnetic_atom": -89}, {"order": "no moments", "energy_meV_per_magnetic_atom": 0}]}, "structure": {"cell": {"a": 5.199, "b": 5.226, "c": 9.236, "alpha": 85.44, "beta": 85.52, "gamma": 87.7}, "sites": [["Cu", "1a", 0, 0, 0], ["Cu", "1a", 0.0014, 0.5027, 0.5019], ["Ac", "1a", 0.4966, 0.4578, 0.845], ["Ac", "1a", 0.498, 0.944, 0.3477], ["Os", "1a", 0.0122, 0.9876, 0.6664], ["Os", "1a", 0.9999, 0.4866, 0.1679], ["O", "1a", 0.1687, 0.6331, 0.3186], ["O", "1a", 0.1906, 0.1199, 0.8195], ["O", "1a", 0.2019, 0.6918, 0.0236], ["O", "1a", 0.2057, 0.1937, 0.5206], ["O", "1a", 0.2501, 0.2368, 0.1528], ["O", "1a", 0.2644, 0.7365, 0.6422], ["O", "1a", 0.7507, 0.3914, 0.3029], ["O", "1a", 0.7737, 0.8796, 0.8043], ["O", "1a", 0.7888, 0.8119, 0.1418], ["O", "1a", 0.801, 0.3139, 0.6494], ["O", "1a", 0.8359, 0.8386, 0.5214], ["O", "1a", 0.8368, 0.335, 0.018]], "relaxed_in": "r²SCAN", "starting_structure": "a calculated one from the Alexandria database"}, "ground_state": {"method": "r²SCAN", "program": "dft", "energy_above_hull_meV_per_atom": 45}, "notes_on_the_results": {"notes": ["By their coarse meshes of k-points, the list's energies can be several meV off.", "The crystal's relaxation began in space group C2 with 9 atoms in the primitive cell, and didn't keep that symmetry.", "Spins are parallel out to 2.99 Å, and opposed in all of the Cu2–Os1 pairs at 3.06 Å and in none of the Cu1–Os1 pairs at 3.08 Å.", "This is the lowest state found from 21 collinear starts. The list's distances and energies, per Cu or Os atom, are from rougher runs with fewer k-points, on one structure from earlier in the search, far from the final one. With the two compared states relaxed and with the full k-points, this state lies 99 meV per Cu or Os atom below the state without moments. The order that is lowest in the list ends 28 meV per Cu or Os atom above this one. The list leaves out further states, from −88 up.", "The ground state's band edges weren't searched for again with spin–orbit coupling, so its gap with that may be too wide.", "Without a U, the gap in r²SCAN of a compound with moments on an open d shell can be several times too narrow."]}}